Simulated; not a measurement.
{"formula": "SrSnGe2S6", "space_group": "C2/c", "property": "effective masses", "method": {"name": "r²SCAN+rVV10 without spin–orbit coupling or phonons, as the bare bands' conductivity masses, averaged over each edge's carriers at 300 K", "program": "The DFT code and BoltzTraP2 26.3.1", "known_error": "In our tests against HSE06 with spin–orbit coupling, r²SCAN's mean masses were 8% off for the electrons of 12 semiconductors and 13% off for the holes of nine, which were mostly too light."}, "notes": ["A carrier's mass is the harmonic mean over directions.", "The distance to the next band is the least at one k-point, among the states within 0.1 eV of the edge.", "Coordinates of k are in the reciprocal axes of the conventional cell.", "The remaining notes are on the crystal's structure and ground state.", "The gap in r²SCAN+rVV10 is typically 20 to 30% too narrow, by our tests."], "structure": {"cell": {"a": 13.066, "b": 11.528, "c": 6.978, "beta": 107.05}, "sites": [["Sr", "4e", 0, 0.1149, 0.25], ["Sn", "4e", 0, 0.7066, 0.25], ["Ge", "8f", 0.2131, 0.4138, 0.2334], ["S", "8f", 0.1104, 0.0961, 0.6762], ["S", "8f", 0.1429, 0.448, 0.4947], ["S", "8f", 0.1512, 0.2454, 0.1221]], "relaxed_in": "r²SCAN+rVV10", "starting_structure": "a calculated one from the Alexandria database"}, "values": {"electron_mass_mₑ": 0.89, "electron_masses_by_direction_mₑ": {"at 23° from [10−1]": 0.47, "along b": 1.3, "at 12° from [101]": 2.1}, "electron_density_of_states_mass_mₑ": 1.6, "effective_density_of_conduction_states_at_300_K_per_cm3": 5.2e+19, "conduction_bottom_at": "near k = (0.43, 0, −0.1)", "distance_to_the_next_conduction_band_eV": 0.1, "hole_mass_mₑ": 1.6, "hole_masses_by_direction_mₑ": {"at 26° from [101]": 0.71, "along b": 3.2, "at 9° from [10−1]": 6.5}, "hole_density_of_states_mass_mₑ": 3.4, "effective_density_of_valence_states_at_300_K_per_cm3": 1.6e+20, "valence_top_at": "zone-boundary point k = (1, 0, 0)", "distance_to_the_next_valence_band_eV": 0.14}, "ground_state": {"method": "r²SCAN+rVV10", "program": "dft", "energy_above_hull_meV_per_atom": 94, "magnetic_order": "none"}, "run_times": {"this_property": ["r²SCAN+rVV10 single point with band energies, 6 runs (20 atoms, 24 k-points): from 8 s (bands at 39 k-points) to 41 s (bands at 320 k-points) on 16 vCPUs (AMD EPYC), summing to 2.3 min.", "r²SCAN+rVV10 single point with band energies (20 atoms, 24 k-points, bands at 1 k-point): 17 s on 4 vCPUs (AMD EPYC).", "BoltzTraP2, band interpolation and Boltzmann transport (20 atoms, 5 bands, 686 irreducible k-points): 22 s on 4 vCPUs (AMD EPYC).", "Together these used 40 vCPU-minutes."]}}